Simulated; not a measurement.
{"formula": "NiRu3Ga4", "space_group": "Pmmm", "property": "orbital make-up of the electronic states", "method": {"name": "r²SCAN, with Löwdin's projections of the states", "program": "our DFT code", "known_error": "In our tests on 61 crystals, our DFT code and VASP agreed within 0.05 eV on a centre and 1 point on a share nine times in ten, but another choice of orbitals often changes a share by 10 to 60% of itself, and typically moves a centre by 0.1 eV, or by 0.3 for an early metal's d and 0.7 for a metal's p."}, "notes": ["Our DFT code projects the states on free atoms' orbitals, made orthogonal by Löwdin's method, and our own script averages over energy, so counts and shares are approximate.", "A shell's centre is the mean energy of the middle 80% of its filled states, over all its element's atoms, and its marks are the means around their 10% and 90% points. Its count includes its share of the bonds, so a formally empty shell has one too.", "Energies are from the Fermi level, and states are counted down to −12 eV, or −17 for Ga 4s and Ga 4p. A shell may have gaps between its marks, so its centre is a mean and needn't be a level. Weight in a distant band can pull a mark far out, and the centre too.", "Densities of states are of both spins, and are converged to about 5%, except beside narrow peaks and in dips. Those at the Fermi level are averaged over about 0.1 eV, so beside a steep edge they take in its tail.", "The rest of the states lies in shells that aren't named, such as most elements' outer s, or in no orbital, as between the atoms. Most metals' empty p shells aren't projected on, so their neighbours' counts and shares take in part of that weight."], "values": {"filled_shells": {"Ni 3d": {"electrons_per_atom": 8.9, "centre_eV": -1.75, "lower_mark_eV": -3.4, "upper_mark_eV": -0.8}, "Ru 4d": {"electrons_per_atom": 7.5, "centre_eV": -2.17, "lower_mark_eV": -5.1, "upper_mark_eV": -0.5}, "Ga 4s": {"electrons_per_atom": 1.0, "centre_eV": -7.56, "lower_mark_eV": -9.9, "upper_mark_eV": -4.8}, "Ga 4p": {"electrons_per_atom": 2.1, "centre_eV": -4.18, "lower_mark_eV": -8.3, "upper_mark_eV": -1.3}}, "states_at_the_fermi_level_per_eV_per_atom": 0.34, "mean_states_per_eV_per_atom_in_ranges_from_the_fermi_level": {"−1.5 to 0 eV": 1.17, "−0.3 to 0 eV": 0.64, "0 to 0.3 eV": 0.26, "0 to 1.5 eV": 0.29}, "shares_at_the_fermi_level_percent": {"Ru 4d": 67, "Ga 4p": 16, "Ni 3d": 9, "Ga 4s": 2, "the rest": 6}, "states_at_the_fermi_level_per_eV_per_atom_of_its_element": {"Ni 3d": 0.25, "Ru 4d": 0.61, "Ga 4s": 0.013, "Ga 4p": 0.11}}, "structure": {"cell": {"a": 3.043, "b": 4.147, "c": 8.336}, "sites": [["Ni", "1a", 0, 0, 0], ["Ru", "1c", 0, 0, 0.5], ["Ru", "2r", 0, 0.5, 0.238], ["Ga", "1f", 0.5, 0.5, 0], ["Ga", "1h", 0.5, 0.5, 0.5], ["Ga", "2s", 0.5, 0, 0.2491]], "relaxed_in": "r²SCAN", "starting_structure": "a calculated one from the Alexandria database"}, "ground_state": {"method": "r²SCAN", "program": "our DFT code", "energy_above_hull_meV_per_atom": 3, "magnetic_order": "none"}, "notes_on_the_results": {"notes": ["Within 1.5 eV of the Fermi level the density of states, per eV and atom and averaged over about 0.1 eV, is highest (1.59) at −1.15 eV. It stays above half of that from −2.23 to −0.23 eV, which reaches beyond those 1.5 eV. Within 1.5 eV of the Fermi level it is lowest (0.20) at +0.50 eV."]}, "run_times": {"this_property": ["Our DFT code, r²SCAN single point with density of states (8 atoms, 540 k-points, 2,816-point k-mesh for the density of states): 22 s on 16 vCPUs (AMD EPYC)."]}}